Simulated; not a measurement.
{"formula": "Mn2NiIr", "space_group": "I-4m2", "property": "plasma frequency and Fermi velocity", "method": {"name": "r²SCAN", "program": "The DFT code and BoltzTraP2 26.3.1", "known_error": "In our tests on 28 metals, its plasma frequencies missed the measured ones by 13% in the median and were mostly too high, most of all in the magnets Fe and FeSn, at 1.7 and 2.6 times the measured."}, "notes": ["BoltzTraP2 interpolated the bands from 343 irreducible k-points. The sums over the Fermi surface are at 300 K, without spin–orbit coupling, averaged over magnetic domains. The plasma frequency is Drude's, unscreened. All electrons are taken to have one mean free path λ, which isn't calculated. Correlations that make electrons heavier are left out.", "These are the figures of the magnetic order that is given, and can change much with that order.", "The remaining notes are on the crystal's structure and ground state.", "A non-collinear magnetic order, of which none was calculated, may be lower.", "r²SCAN can give a metal moments that are too large, or that the real one lacks, and can choose the wrong order.", "r²SCAN's large moments on Mn made several metals' volumes over 5% too large in our tests."], "caution": "The crystal's structure or ground state is in some doubt; see the notes after the results.", "structure": {"cell": {"a": 3.684, "c": 7.639}, "sites": [["Mn", "2a", 0, 0, 0], ["Mn", "2c", 0, 0.5, 0.25], ["Ni", "2b", 0, 0, 0.5], ["Ir", "2d", 0, 0.5, 0.75]], "relaxed_in": "r²SCAN", "starting_structure": "a calculated one from the Alexandria database"}, "values": {"plasma_frequency_eV": 3.39, "rms_fermi_velocity_1e5_m_per_s": 3.36, "resistivity_times_mean_free_path_1e-16_ohm_m2": 15.9, "lowest_plasma_frequency_eV": 2.35, "highest_plasma_frequency_eV": 3.8, "resistivity_times_mean_free_path_along_best_axis_1e-16_ohm_m2": 12.8, "resistivity_times_mean_free_path_along_worst_axis_1e-16_ohm_m2": 29.9}, "ground_state": {"method": "r²SCAN", "program": "dft", "energy_above_hull_meV_per_atom": 82, "magnetic_order": "antiferromagnetic"}, "notes_on_the_results": {"notes": ["The plasma frequency is 3.80 eV in the ab plane and 2.35 along c, with a root mean square of 3.39. On their own k-mesh, these sums have 0.50 states per eV and atom at the Fermi level.", "The resistivity times λ is 12.8 × 10⁻¹⁶ Ω m² in the ab plane and 29.9 along c, with a harmonic mean of 15.9.", "The remaining notes are on the crystal's structure and ground state.", "In its magnetic order, a distortion strains the crystal by up to 0.5% and shifts atoms by up to 0.05 Å, which is averaged out in the structure that is given."]}, "run_times": {"this_property": ["r²SCAN single point with band energies, 3 runs (8 atoms, 880 k-points, spin-polarised): from 19 s (bands at 132 k-points) to 33 s (bands at 343 k-points) on 16 vCPUs (AMD EPYC), summing to 80 s.", "BoltzTraP2, band interpolation and Boltzmann transport, 2 runs (8 atoms): 6 s (14 bands, 132 irreducible k-points) and 8 s (16 bands, 343 irreducible k-points) on 4 vCPUs (AMD EPYC).", "Together these used 22 vCPU-minutes."]}}